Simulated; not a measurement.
{"formula": "CaY4Rh5", "space_group": "P4/mmm", "property": "Bader charges", "method": {"name": "r²SCAN, with Bader's analysis of the density", "program": "our DFT code", "known_error": "In our tests on over 100 crystals, our DFT code's and VASP's mean charges of an element differed by 0.01 e in the median, and by about 0.3 e at most, in perchlorates, where our DFT code's match a calculation with all the electrons."}, "notes": ["Sites are numbered by element in the order of the structure's list, and are given only where an element's atoms differ by 0.05 e or more.", "A Bader charge is not an oxidation state: in a salt it's usually smaller, and in an alloy it also counts how the atoms share the space.", "Our own script averages the atoms' charges, and gives any maximum of the density on a bond between two like atoms of a non-metal or metalloid to those atoms.", "Electrons between the atoms, as in an electride, count as an atom's unless the density has a maximum there."], "values": {"mean_charges_e": {"Ca": 1.29, "Y": 1.61, "Rh": -1.54}, "charges_of_unlike_sites_e": {"Rh1": -1.58, "Rh2": -1.51, "Rh3": -1.55}, "mean_basin_volumes_Å3": {"Ca": 13.1, "Y": 14.4, "Rh": 25.7}}, "structure": {"cell": {"a": 3.415, "c": 17.083}, "sites": [["Ca", "1a", 0, 0, 0], ["Y", "2g", 0, 0, 0.199], ["Y", "2g", 0, 0, 0.3997], ["Rh", "1d", 0.5, 0.5, 0.5], ["Rh", "2h", 0.5, 0.5, 0.108], ["Rh", "2h", 0.5, 0.5, 0.3017]], "relaxed_in": "r²SCAN", "starting_structure": "a calculated one from the Alexandria database"}, "ground_state": {"method": "r²SCAN", "program": "our DFT code", "energy_above_hull_meV_per_atom": 3, "magnetic_order": "none"}, "run_times": {"this_property": ["Our DFT code, r²SCAN single point with Bader charges (10 atoms, 400 k-points): 28 s on 4 vCPUs (AMD EPYC)."]}}